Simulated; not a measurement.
{"property": "core-level binding energies and their shifts (XPS)", "surface": "bare TiN(100)", "species": "HCOOH (formic acid), after a reaction on the surface. It is split into CHO2 (bonded to the surface's Ti) and H (bonded to the surface's N). Within the adsorbate 1 O–H bond opened.", "structure_from": "r²SCAN+rVV10 in our DFT code relaxed it, after a search with a learned potential. That search was for the whole adsorbate and met this product on the way, so other products may lie lower, and the barrier to it wasn't calculated. In that functional it lies at -1.88 eV from the clean slab and the free adsorbate.", "series": ["Core levels of the products of the adsorption of the carboxylic acids, RCOOH, on bare TiN(100), changing the group R", "Core levels of the products of the adsorption of HCOOH on the bare (100) faces of cubic nitrides and carbides, changing the compound", "Core levels of the products of the adsorption of HCOOH on the metals, nitrides and oxides that meet in selective deposition, changing the surface"], "slab": "The slab was cut from the bulk crystal, with 4 atomic layers. The lowest 2 are held at the bulk's places. Here its cell has 52 Ti, 52 N, 2 O, C and 2 H in all, on 1.16 nm², which makes 0.86 of the added species per nm².", "definition": "A binding energy is the energy that takes one electron out of that atom's core shell, with the other electrons relaxed and the nuclei held, as in the main line of an X-ray photoelectron spectrum (XPS). It counts from the Fermi level. For a shift from a gas, the clean face's work function is added. A shift is this line less the other, so that a positive one is a higher binding energy. Its initial-state part is the change in the depth of the shell's Kohn–Sham level without a hole, and its final-state part is the rest, which is negative where the hole is better screened. Satellites, multiplets and vibrations are left out.", "method": "Plane-wave PAW DFT in VASP 6.6.1, in r²SCAN, RPBE and PBEsol, all on that one structure, with a cutoff of 450 eV, real-space projectors, Gaussian smearing of 0.15 eV, a Γ-centred 3×3 mesh, and the Coulomb kernel cut off across the vacuum. The PAW files are Ti_sv, N_GW, O, C and H. Each energy is the difference of two self-consistent total energies, with and without the hole (ΔSCF). The hole is spherical and has no spin, and the rest of the core is frozen. The runs have no spin. The electron goes to the Fermi level. Our own classical correction, for a charge and its mirror image with the calculated dipole, takes out the repulsion of the hole's periodic images. Charges are Bader's, from critic2, and count the hole's own. They're only a rough guide to a shift, since a hole makes its atom's basin swell, and the border between two atoms of one element moves easily. So a species' gain of Bader electrons overstates what the hole draws from the slab, most of all where its atom is bonded to the surface. A bond here is a distance within about 0.4 Å of the sum of two covalent radii.", "scale": "The calculation gives only differences, so each functional is made to match one measured line of each element, which no shift depends on: O 1s at 539.9 eV in H2O gas (as given by Ozaki et al., 2016); C 1s at 290.84 eV in CH4 gas (as given by Wang and Chong, 2025); Ti 2p3/2 at 453.8 eV from the Fermi level in titanium (as given by the X-Ray Data Booklet); N 1s at 405.52 eV in NH3 gas (as given by Jana and Herbert, 2023).", "known_errors": "Our lab check was on faces of metals, clean and with atoms or small molecules. r²SCAN missed 19 measured shifts of the substrate's own top atoms by 0.07 eV on average, or 20% of their mean size (RPBE by 0.06 eV and PBEsol by 0.06 eV), and by 0.1 at most, and had the right sign in 15 of the 15 of 0.2 eV or more. It missed 34 binding energies by 0.20 eV on average, or 0.05% (RPBE by 0.26 eV and PBEsol by 0.27 eV), and by 0.7 at most. In a change of those from one species or surface to another it missed by 0.29 eV, or 23% of the changes' mean size. That met our own marks. It had no case like this one, with such a species on this sort of substrate, so these values' errors may be larger. The scale of Ti is set in a metallic crystal, and carries over to other materials less well. On such scales r²SCAN's binding energies of gases were off from measurements by -0.1 to +0.1 eV for Sn, -1.2 to -0.3 eV for Ti, -1.1 to -0.3 eV for Cr, +0.3 to +0.4 eV for Fe and +0.2 to +0.9 eV for Co (at most 0.3%), and no other element was tested. A distance between such a line and another element's has that error too, and shifts between like compounds should be surer. On the molecules by which we chose the PAW files, r²SCAN's shifts differed on average from those of all-electron PySCF, whose whole core relaxes, by 0.03 eV for O (2%; 8 molecules; 0.05 eV in the final-state part alone), 0.05 eV for C (1%; 10 molecules; 0.03 eV in the final-state part alone), 0.09 eV for Ti (3%; 3 molecules; 0.10 eV in the final-state part alone) and 0.04 eV for N (1%; 8 molecules; 0.02 eV in the final-state part alone). In tests on Al, Cu or Ru, a line moved by 0.02 eV on average and 0.07 at most with the holes twice as far apart, at the same coverage (6 holes, in PBEsol); by 0.01 eV on average and 0.02 at most with a finer k-mesh (6 holes, in PBEsol); by 0.04 eV on average and 0.14 at most with a cutoff of 600 eV and exact projectors (6 holes, in r²SCAN). At the top of a tall species the holes' distance moved one by 0.11 eV. No thicker slab of a metal was tested. No shift of a surface species from a free molecule was checked against measurements, and such a one also has the error of the face's vacuum level. The lines are for this coverage, and include the field of the species in the other cells. In three PBEsol tests outside metals, a quarter of the coverage moved a line by 0.14 to 0.37 eV, or 14 to 27% of the species' change to the vacuum level. A line also depends on its structure: bonds 0.02 Å shorter moved one molecule's Hf 4f by 0.22 eV.", "substrate": {"about": "Its own lines are of a hole in a supercell of 128 atoms of the bulk crystal, at the slab's calculated lattice. The scales' crystals have lattices of their own, so even a pure metal's line can differ a little from the one that sets its scale.", "binding_energy_eV": {"Ti 2p3/2": {"r²SCAN": 454.73, "RPBE": 454.75, "PBEsol": 454.76}, "N 1s": {"r²SCAN": 397.22, "RPBE": 397.22, "PBEsol": 397.43}}, "clean_face's_work_function_eV": {"r²SCAN": 2.71, "RPBE": 2.63, "PBEsol": 2.91}, "work_function_with_the_species_in_r²SCAN_eV": 2.87}, "lines": [{"line": "O 1s", "atom": "O1", "which_is": "O in CHO2, bonded to C, and to Ti of the surface", "atoms_like_it_with_itself": 2, "bond_lengths_ang": {"C": [1.26], "surface Ti": [2.14]}, "height_over_the_clean_face's_outermost_heavy_atom_ang": 2.1, "binding_energy_eV": {"r²SCAN": 532.24, "RPBE": 532.07, "PBEsol": 532.18}, "shifts": [{"from": "free HCOOH's O bonded to C", "eV": {"r²SCAN": -3.94, "RPBE": -4.1, "PBEsol": -3.87}, "initial-state_part_in_r²SCAN_eV": -0.43, "final-state_part_in_r²SCAN_eV": -3.51}], "in_r²SCAN": {"bader_charge_without_and_with_the_hole_e": [-1.25, -0.77], "species'_gain_of_bader_electrons_with_the_hole": 0.67, "correction_for_the_hole's_images_already_included_eV": -0.01}}, {"line": "C 1s", "atom": "C2", "which_is": "C in CHO2, bonded to H and 2 O", "atoms_like_it_with_itself": 1, "bond_lengths_ang": {"H": [1.1], "O": [1.26, 1.26]}, "height_over_the_clean_face's_outermost_heavy_atom_ang": 2.6, "binding_energy_eV": {"r²SCAN": 287.52, "RPBE": 287.3, "PBEsol": 287.39}, "shifts": [{"from": "free HCOOH's C bonded to H and 2 O", "eV": {"r²SCAN": -5.5, "RPBE": -5.51, "PBEsol": -5.29}, "initial-state_part_in_r²SCAN_eV": -0.73, "final-state_part_in_r²SCAN_eV": -4.77}], "in_r²SCAN": {"bader_charge_without_and_with_the_hole_e": [1.65, 0.34], "species'_gain_of_bader_electrons_with_the_hole": 1.0, "correction_for_the_hole's_images_already_included_eV": 0.0}}, {"line": "Ti 2p3/2", "atom": "Ti3", "which_is": "surface Ti bonded to 5 N, and to O of the species", "atoms_like_it_with_itself": 2, "bond_lengths_ang": {"N": [2.02, 2.09, 2.11, 2.15, 2.25], "species O": [2.14]}, "height_over_the_clean_face's_outermost_heavy_atom_ang": 0.0, "binding_energy_eV": {"r²SCAN": 454.98, "RPBE": 454.96, "PBEsol": 454.96}, "shifts": [{"from": "the substrate's own line", "eV": {"r²SCAN": 0.25, "RPBE": 0.21, "PBEsol": 0.2}, "initial-state_part_in_r²SCAN_eV": 0.38, "final-state_part_in_r²SCAN_eV": -0.13}], "in_r²SCAN": {"bader_charge_without_and_with_the_hole_e": [1.91, 1.53], "correction_for_the_hole's_images_already_included_eV": 0.0}}, {"line": "N 1s", "atom": "N4", "which_is": "surface N bonded to H and 5 Ti", "atoms_like_it_with_itself": 1, "bond_lengths_ang": {"H": [1.02], "Ti": [2.2, 2.2, 2.21, 2.25, 2.26]}, "height_over_the_clean_face's_outermost_heavy_atom_ang": 0.0, "binding_energy_eV": {"r²SCAN": 397.7, "RPBE": 397.64, "PBEsol": 397.8}, "shifts": [{"from": "the substrate's own line", "eV": {"r²SCAN": 0.49, "RPBE": 0.42, "PBEsol": 0.37}, "initial-state_part_in_r²SCAN_eV": -0.01, "final-state_part_in_r²SCAN_eV": 0.5}], "in_r²SCAN": {"bader_charge_without_and_with_the_hole_e": [-1.71, -1.48], "correction_for_the_hole's_images_already_included_eV": 0.0}}], "agreement_of_the_functionals": {"shifts_whose_sign_they_agree_on": 4, "shifts_whose_sign_they_disagree_on": 0, "their_mean_span": "0.15 eV, or 6% of the shifts' mean size"}, "clean_face's_top_atoms'_binding_energies_in_r²SCAN_eV": ["N bonded to 5 Ti, 0.0 Å deep: 396.83", "Ti bonded to 5 N, 0.2 Å deep: 454.80", "N bonded to 6 Ti, 2.2 Å deep: 397.44", "Ti bonded to 6 N, 2.2 Å deep: 454.55"], "structure": {"about": "In Å, with z along the outward normal. The atoms with lines are numbered, and the rest of the species and the slab's nearest atoms follow.", "cell_ang": [[10.77, 0.0, 0.0], [0.0, 10.77, 0.0], [0.0, 0.0, 21.0]], "atoms": ["O1 0.00 0.00 0.00", "C2 -0.89 0.71 0.55", "Ti3 -2.23 1.48 -2.10", "N4 -1.86 -0.74 -2.03", "O -1.88 1.26 0.00", "H -0.79 0.85 1.64", "H -1.85 -0.73 -1.01", "N -2.66 3.46 -2.06", "N -2.24 1.37 -4.19", "N -0.15 1.82 -2.15", "Ti 0.34 -0.25 -2.10", "N -4.32 0.96 -2.07", "Ti -1.40 -2.88 -2.24", "Ti -4.01 -1.12 -2.24", "Ti -1.82 -0.69 -4.24", "Ti -2.65 3.43 -4.23", "Ti -0.57 3.89 -2.23", "Ti -4.74 3.02 -2.22", "N -3.49 -3.19 -2.07", "Ti -0.18 1.77 -4.23", "N 0.65 -2.36 -2.08", "Ti -4.29 0.96 -4.22", "N -1.42 -2.76 -4.22", "N -3.90 -1.11 -4.22", "N 0.24 -0.28 -4.18", "N 2.33 0.14 -2.06", "N -0.58 3.86 -4.22"]}, "run_times": ["the ground state of a slab in VASP, in PBEsol and then RPBE and then r²SCAN (109 atoms): 2,046 s on 16 vCPUs (Intel Xeon).", "a core hole of a slab in VASP, in PBEsol and then RPBE and then r²SCAN, 4 runs (109 atoms): 2,901 to 5,702 s each on 16 vCPUs (AMD EPYC, Intel Xeon)."]}